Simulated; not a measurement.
{"formula": "Tb5Sb3", "space_group": "P6_3/mcm", "property": "surface energy and work function", "of": {"face": "(1 0 -1 0)", "termination": "Sb, with Tb at 0.42 Å beneath it as cut"}, "method": {"name": "r²SCAN+rVV10 on a slab", "program": "our DFT code", "known_error": "In our r²SCAN tests on four faces of Fe and Ni, work functions were 0.25 to 1.0 eV too low, and Fe's mean surface energy matched measurement; other magnets' are untested."}, "notes": ["The slab was started in the crystal's magnetic order, and no other was tried at the face.", "The surface stress is rough: in our test on one face of a metal, it went from 0.8 to 1.9 N/m with the mesh and the thickness.", "The cut breaks 21.3 Tb–Sb (3.19 to 3.27 Å) and 14.2 Tb–Tb (3.78 Å) bonds per nm², for the two new faces together.", "The slab is bare and stoichiometric. A learned potential (PET-OMat) chose its cut and starting positions, from which r²SCAN+rVV10 relaxed it. A reconstruction may have been missed, and no other thickness was tried.", "The values leave out spin–orbit coupling.", "The remaining notes are on the crystal's structure and ground state.", "Tb is calculated as trivalent, with its 4f electrons held in the core, so their moment and levels are left out. Its PAW file is pslibrary's, regenerated with an added f projector that was set by agreement with VASP.", "The ground state's values with spin–orbit coupling are our DFT code's without it, plus the changes that VASP finds in r²SCAN, since our DFT code can't add it with our PAW files that hold 4f electrons in the core."], "caution": "The crystal's structure or ground state is in some doubt; see the notes after the results.", "values": {"surface_energy_J_per_m2": 1.15, "work_function_eV": 3.89, "tensile_surface_stress_averaged_over_directions_N_per_m": 1.4, "outer_atoms_move_out_from_slab_middle_A": {"Sb": 0.04}}, "structure": {"cell": {"a": 8.967, "c": 6.272}, "sites": [["Tb", "4d", "1/3", "2/3", 0], ["Tb", "6g", 0.2483, 0, 0.25], ["Sb", "6g", 0.6128, 0, 0.25]], "relaxed_in": "r²SCAN+rVV10", "starting_structure": "a calculated one from the Materials Project", "slab": {"atoms": 32, "thickness_A": 15.5, "surface_cell": {"a": 6.27, "b": 8.97, "gamma": 90.0}}}, "ground_state": {"method": "r²SCAN+rVV10", "program": "our DFT code", "energy_above_hull_meV_per_atom": 0, "magnetic_order_without_4f_moments": "antiferromagnetic", "kind_of_order_is_decided_in_this_method": false}, "notes_on_the_results": {"notes": ["The remaining notes are on the crystal's structure and ground state.", "Learned potentials relaxed some other structures of this formula and put them higher, and DFT didn't calculate them, so one may still be lower.", "The magnetic order is undecided, since the lowest states are too close to rank with confidence. DFT often gives a metal weak moments, outside its 4f shells, that the real one lacks, so this one's may not be real. In the real crystal, ordered 4f spins can induce such weak moments, and set their order."]}, "run_times": {"this_property": ["The learned potential PET-OMat, first guess at the structure, which DFT may not use (16 atoms): 8 s on 4 vCPUs (Intel Xeon).", "The learned potential PET-OMat, screening and relaxations of candidate slabs, 3 runs (at most 96 atoms): from 45 s (1 face) to 2.3 min (11 faces) on 16 vCPUs (AMD EPYC), summing to 4.2 min.", "Our DFT code, r²SCAN+rVV10 relaxation in a fixed cell, 5 runs (spin-polarised, cell with vacuum): from 2.4 min (32 atoms, 30 k-points, 4 steps) to 91 min (48 atoms, 20 k-points, 6 steps) on 16 vCPUs, summing to 2.2 h.", "Our DFT code, r²SCAN+rVV10 single point, 8 runs (spin-polarised): from 3.7 min (16 atoms, 539 k-points) to 25 min (48 atoms, 35 k-points, cell with vacuum) on 16 vCPUs, summing to 90 min.", "Together these used 60 vCPU-hours.", "These runs were for 5 cuts of its faces together."]}}